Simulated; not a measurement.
{"formula": "Na14Mg2Te9", "space_group": "P-3", "property": "point defect", "of": {"defect": "Sb on Te's site", "site": ["Te", "6g", 0.0465, 0.6938, 0.6629]}, "method": {"name": "r²SCAN+rVV10 supercell at one k-point, searched from several starting structures in PBEsol, corrected for its size, and set against HSE06's band edges", "program": "VASP 6.6.1, with our DFT code for the band edges and the permittivity, and pydefect 0.10.1 for the correction", "known_error": "Twenty-four acceptors' levels were 0.26 eV from measured ones on average, and mostly too deep; formation energies were 0.5 eV off for Schottky and Frenkel pairs, nearly all in halides, and a like calculation of neutral oxygen vacancies was 0.8 eV off."}, "notes": ["Charges from +3 to −1 were calculated, in a supercell of 75 atoms whose images lie 15.1 Å apart. There, at one mean-value k-point, away from Γ, VASP relaxed 20 defect structures with PBEsol, and then, with r²SCAN+rVV10, the best at each charge that the defect held. A relaxation stops, often at its first step in the second functional, once it is predicted to gain under 4 meV more in the first or 8 meV in the second, and that gain is counted. One that runs out of steps may have up to 50 meV left. The size correction (after Kumagai and Oba) uses a static permittivity of 6.5 to 6.7 by axis. Of three sites it is on the one that is lowest at a charge of −1, by 0.02 and 0.15 eV in PBEsol. Its other charges were started only there, and on another site its levels may differ.", "The remaining notes are on the crystal's structure and ground state.", "The gap in r²SCAN+rVV10 is typically 20 to 30% too narrow, by our tests.", "With spin–orbit coupling a gap in r²SCAN+rVV10 is usually too narrow, so it needn't be nearer the real one than the gap without."], "caution": "Some of these results are doubtful; see the notes after them.", "structure": {"cell": {"a": 8.786, "c": 12.303}, "sites": [["Na", "2c", 0, 0, 0.251], ["Na", "6g", 0.0241, 0.3498, 0.0891], ["Na", "6g", 0.0538, 0.682, 0.4078], ["Mg", "2d", "1/3", "2/3", 0.7422], ["Te", "1a", 0, 0, 0], ["Te", "2d", "1/3", "2/3", 0.9715], ["Te", "6g", 0.0465, 0.6938, 0.6629]], "relaxed_in": "r²SCAN+rVV10", "starting_structure": "a calculated one from the Alexandria database"}, "values": {"host_band_gap_eV": 3.03, "stable_charges": [3, 1, 0, -1], "transition_levels": [{"charges": "+3/+1", "above_valence_band_eV": 0.23, "below_conduction_band_eV": 2.79}, {"charges": "+1/0", "above_valence_band_eV": 0.61, "below_conduction_band_eV": 2.42}, {"charges": "0/-1", "above_valence_band_eV": 1.54, "below_conduction_band_eV": 1.49}], "formation_energy_with_fermi_level_at_valence_band_top_eV": {"+3": 0.19, "+2": 0.53, "+1": 0.66, "0": 1.26, "-1": 2.8}, "formation_energy_with_fermi_level_in_mid_gap_eV": 1.26, "growth_for_these_energies": {"favours_the_defect": "most", "chemical_potentials_from_elements_at_0_K_eV": {"Sb": 0.0, "Te": -1.24}, "in_equilibrium_with": ["the phases into which the crystal would decompose, in its place", "elemental Sb", "solid Na₂Te from the Materials Project", "solid Na₆MgTe₄ (structure by analogy)", "solid NaMgSb from the Materials Project"]}, "unpaired_electrons": {"+3": 0, "+1": 0, "0": 1, "-1": 0}, "capture_of_a_carrier": {"charge_before": -1, "captures": "hole", "zero_phonon_line_eV": 1.54, "relaxation_energy_eV": 0.45, "mean_phonon_energy_meV": 24, "huang_rhys_factor": 18.7, "classical_barrier_to_nonradiative_capture_eV": 0.66, "emission_peak_if_radiative_eV": 1.09, "emission_width_at_300_K_eV": 0.37}}, "ground_state": {"method": "r²SCAN+rVV10", "program": "our DFT code", "energy_above_hull_meV_per_atom": 7, "magnetic_order": "none"}, "notes_on_the_results": {"notes": ["Aligned by the mean electrostatic potential, HSE06's valence-band top lies 0.27 eV below r²SCAN+rVV10's, and its conduction-band bottom 0.04 eV above r²SCAN+rVV10's, whose gap is 2.72 eV with the supercell's settings. These values leave out spin–orbit coupling, which narrows the ground state's gap by 0.23 eV. Unless it is said below, a deep level stays put while those edges move, so its depth changes by that edge's shift.", "The level (+3/+1) takes more than one electron at once (negative U), and there the charge +2 lies 0.11 eV higher.", "At a charge of −1, it has 1 Mg at 2.75 Å and 6 Na at 2.98 to 3.07 Å, where Te had 1 Mg at 2.82 Å and 6 Na at 3.08 to 3.15 Å. At a charge of 0, with one unpaired electron and 78% of the atoms' spin on one Sb, it has 1 Mg at 2.83 Å and 6 Na at 3.09 to 3.24 Å, where Te had 1 Mg at 2.82 Å and 6 Na at 3.08 to 3.15 Å. At a charge of +1, it has 1 Mg at 2.77 Å, 1 Te at 2.98 Å and 5 Na at 3.02 to 3.40 Å, where Te had 1 Mg at 2.82 Å and 6 Na at 3.08 to 3.15 Å (of which 1 Na is now 3.86 Å away), and lies 0.6 Å off the site, and one Te atom has moved 1.1 Å towards the defect's site. At a charge of +3, it has 3 Te at 2.93 to 3.23 Å and 1 Na at 3.26 Å, where Te had 1 Mg at 2.82 Å and 6 Na at 3.08 to 3.15 Å (of which 5 Na are now 3.81 to 5.94 Å away and 1 Mg is now 3.86 Å away), and lies 3.3 Å off the site, and one Na atom has moved 3.3 Å away from the defect's site.", "These energies put the crystal 7 meV per atom above its competing phases of other formulas, which is within the functional's error, so it is taken as level with them, which narrows the chemical potentials' range or fixes them.", "At a charge of −1 the defect can capture a hole from the valence-band top, which frees 1.54 eV. The atoms then move, by 3.2 amu^½ Å in mass-weighted distance, and give 0.45 eV to phonons, so the emission peaks at 1.09 eV. Of that relaxation, 0.15 eV is the correction for the cell's size, mostly for the ions' polarisation beyond it. The motion and its forces are only those within the cell. By the forces that set off that motion, the phonons' mean energy is 24 meV, and so the Huang–Rhys factor is 19. That makes the band 0.24 eV wide at half its height in the cold, and 0.37 eV at 300 K. The two states' parabolas cross 0.66 eV up, which is the classical barrier to capture without light. Any error in HSE06's gap passes into these energies. Stiff modes rule the phonons' mean energy, so the Huang–Rhys factor is a lower bound. The hole is taken from its band's edge, though by this method it first traps itself in this crystal, by 0.22 eV, which would lower the zero-phonon line by as much. In our tests in GaN, this method's emission peaks were 0.15 to 0.9 eV too low.", "That near the valence-band top, and at so high a charge, (+3/+1) may not lie in the gap at all, given the error of the correction for the cell's size.", "With the Fermi level less than 0.23 eV below the conduction-band bottom its energy is below zero, so it would form until it had pushed the Fermi level back.", "The size correction reaches 1.8 eV, so the energy at a charge of +3 is less sure. The level (+3/+1) lies inside r²SCAN's own valence band, and would leave the gap if it moved with that edge to HSE06's. By this method, the last hole at a charge of +3 is bound hardly more deeply, if at all, than one that traps itself in the perfect crystal, which gains 0.22 eV with its self-interaction avoided. So it may belong or pass to the host, and that charge may not be stable. At a charge of +3 it has moved so far that it is really an interstitial beside a vacancy. Only the nearest neighbours are listed, so longer bonds may be left out. HSE06 often makes so wide a gap too narrow, by a few tenths of an eV or, in the widest, by over 2 eV, so levels may lie further from one edge or both than is given, and one just inside the true gap may be missed. The edges' error also passes into the formation energies of charged states, and of those with a shallow or localised carrier.", "The remaining notes are on the crystal's structure and ground state.", "The ground state's band edges weren't searched for again with spin–orbit coupling, so its gap with that may be too wide."]}, "run_times": {"this_property": ["Our DFT code, r²SCAN single point (25 atoms, 18 k-points): 22 s on 4 vCPUs (Intel Xeon).", "Our DFT code, r²SCAN single point (25 atoms, 48 k-points): 14 s on 16 vCPUs (Intel Xeon).", "Our DFT code, r²SCAN single point with band energies, 3 runs (25 atoms): from 15 s (24 k-points, bands at 4 k-points) to 28 s (18 k-points, bands at 37 k-points) on 16 vCPUs (Intel Xeon), summing to 67 s.", "Our DFT code, HSE06 single point with band energies (25 atoms, 18 k-points, bands at 2 k-points): 3.5 min on 32 vCPUs (Intel Xeon).", "Our DFT code, r²SCAN DFPT Γ-point phonons, permittivity and Born charges with their ground state (25 atoms, 18 k-points, further k-points of its own for the field's response): 3.1 min on 16 vCPUs (Intel Xeon).", "pydefect, finite-size charge corrections, 22 runs: 2 to 3 s each on 4 vCPUs, summing to 47 s.", "Its runs, timed or not, include those on the perfect crystal, and any on an element, but not those behind its hull of competing phases."]}}